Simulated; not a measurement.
{"material": "I4/mmm TiAl₃(001) on Pm-3m ThRh₃(100)", "family": "joints between two conductors", "design": {"substrate": "ThRh3", "film": "TiAl3", "fit": 1}, "method": "One abrupt interface between two stoichiometric slabs in vacuum, at 0 K, with the film strained to the substrate. Each crystal was relaxed beforehand in r²SCAN+rVV10 in VASP. The learned potential PET-MAD ranked its faces and endings, and with D3 chose the arrangement, and but for a ferromagnet set the film's thinning and inner displacements and each slab's far face, which DFT holds as they are. r²SCAN+rVV10 in our DFT code (PAW, 480 eV, dipole correction) relaxed up to 6 Å on each side of the interface, and the same atoms of each slab alone, for up to three pairs of endings. The values are those of the pair with the highest work of separation less what its two cuts cost in the potential.", "check_against_measurements": {"summary": "The works were compared with published values for 30 pairs. The 6 pairs of solid elements, whose values rest on estimated surface energies, were 0.27 J/m² off (root mean square), but the 24 of a metal on a carbide, nitride or boride, mostly measured as liquid drops and then raised by 28% (the median by which the solid metals' calculated surface energies exceed their liquids' measured surface tensions), were 1.3 J/m² too high on average, and their differences hardly beat predicting none (1.15 against 1.26 J/m²). The work functions of 41 faces, nearly all of elements, were 0.31 eV off, and 0.11 eV too low on average. Works between other compounds, and the distance, are unchecked. About a fifth of the library was added after this comparison: most of its magnets, ordered alloys and semimetals, every crystal of over 24 atoms, and those with Pr, Nd or a noble gas.", "properties": {"work of separation": {"bar": "missed, with an error in a change of 1.18 J/m², against a bar of 0.45 and 1.44 for predicting no change", "least_change_taken_as_resolved": "1.45 J/m²"}, "contact potential": {"bar": "missed, with an error in a change of 0.41 eV, against a bar of 0.30 and 0.82 for predicting no change", "least_change_taken_as_resolved": "0.45 eV"}}}, "known_limit": "Where a line on other endings gives only their values, their warnings weren't printed. Such an ending may have a field, charge in its bands, next to no gap or rearranged atoms, as about half of those in a test of junctions did.", "warnings": ["Nothing tests whether the two crystals would react, or whether this interface could be grown. Other faces, endings or oxygen contents can give very different values."], "substrate": {"formula": "ThRh3", "space_group": "Pm-3m", "lattice_lengths_A": [4.095, 4.095, 4.095], "face": "(100)", "cells_in_the_ending": 1, "outer_planes_before_relaxing": "Rh₂, ThRh at 2.0 Å", "bare_work_function_eV": 4.74}, "film": {"formula": "TiAl3", "space_group": "I4/mmm", "lattice_lengths_A": [3.816, 3.816, 8.548], "face": "(001)", "cells_in_the_ending": 1, "outer_planes_before_relaxing": "Al₂, TiAl at 2.1 Å", "bare_work_function_eV": 4.14}, "fit": "5 cells of TiAl₃(001) on 4 of ThRh₃(100), with [2-10] along [010], in 67.1 Å² and 108 atoms; the film is strained by −4.0% and −4.0% in the plane and +1.3% along its normal", "values": {"work_of_separation_J_per_m2": 5.52, "shortest_distance_across_A": 2.41, "contact_potential_eV": -0.6}, "standard_errors": {"work_of_separation_J_per_m2": 0.05, "contact_potential_eV": 0.19, "shortest_distance_across_A": 0.03}, "definitions": {"work_of_separation_J_per_m2": "The energy to part the interface into two relaxed slabs, with the film still strained.", "shortest_distance_across_A": "The shortest distance between an atom of the substrate and one of the film.", "contact_potential_eV": "The film's work function less the substrate's, on the bare faces that join.", "standard_errors": "Rough allowances for tied endings, a field in a slab or charge in r²SCAN's bands. They aren't statistical, and leave out the method's own error."}, "search": ["the learned potential PET-MAD, with D3's dispersion, relaxed 32 placings of 4 pairs of endings, and has a work of separation of 6.01 J/m² for this one", "ThRh₃ ends, before relaxing and in one cell of its face, in Rh₂, ThRh at 2.0 Å", "TiAl₃ ends, before relaxing and in one cell of its face, in Al₂, TiAl at 2.1 Å"], "other_endings": ["in the same DFT with TiAl₃ ending in TiAl, Al₂ at 2.1 Å, which ranks 0.09 J/m² behind: contact potential −0.22 eV and work of separation 5.42 J/m²", "another pair of endings ties with the first, in this ranking or in the potential's alone, so its values could have come first"], "bonding": "shortest distance across 2.41 Å (Al–Rh, the film's atom first); contacts within 1.17 times their covalent radii and 0.7 Å of both atoms' shortest: Al–Rh 47.7 per nm² at 2.41–2.76 Å", "structure": {"cell_A": [[8.19, 0.0, 0.0], [0.0, 8.19, 0.0], [0.0, 0.0, 36.0]], "symbols": "Th Rh Rh Rh Th Rh Rh Rh Th Rh Rh Rh Th Rh Rh Rh Th Rh Rh Rh Th Rh Rh Rh Th Rh Rh Rh Th Rh Rh Rh Th Rh Rh Rh Th Rh Rh Rh Th Rh Rh Rh Th Rh Rh Rh Ti Al Al Al Ti Al Al Al Ti Al Al Al Ti Al Al Al Ti Al Al Al Ti Al Al Al Ti Al Al Al Ti Al Al Al Ti Al Al Al Ti Al Al Al Ti Al Al Al Ti Al Al Al Ti Al Al Al Ti Al Al Al Ti Al Al Al", "substrate_atoms": 48, "positions_from_the_learned_potential_A": [[0.0, 8.19, 6.54], [2.05, 2.04, 6.72], [0.0, 2.05, 8.58], [2.05, 8.19, 8.58], [8.19, 0.0, 10.63], [2.05, 2.05, 10.65], [8.19, 2.04, 12.67], [2.04, 0.01, 12.67], [8.19, 0.01, 14.8], [2.08, 2.03, 14.56], [0.67, 2.19, 16.85], [2.16, 7.54, 16.85], [0.0, 4.09, 6.54], [2.05, 6.14, 6.72], [0.0, 6.14, 8.58], [2.05, 4.09, 8.58], [8.19, 4.1, 10.63], [2.05, 6.14, 10.65], [0.0, 6.15, 12.67], [2.06, 4.06, 12.67], [0.01, 4.1, 14.71], [2.03, 6.12, 14.56], [7.53, 6.06, 16.85], [1.93, 4.85, 16.98], [4.1, 8.19, 6.54], [6.15, 2.04, 6.72], [4.1, 2.05, 8.58], [6.14, 8.19, 8.58], [4.09, 0.0, 10.63], [6.14, 2.05, 10.65], [4.12, 2.07, 12.67], [6.15, 8.18, 12.67], [4.1, 0.01, 14.72], [6.16, 2.09, 14.56], [3.36, 1.96, 16.98], [6.02, 0.74, 16.87], [4.1, 4.09, 6.54], [6.15, 6.14, 6.72], [4.1, 6.14, 8.58], [6.14, 4.09, 8.58], [4.09, 4.1, 10.63], [6.14, 6.14, 10.65], [4.06, 6.13, 12.67], [6.13, 4.12, 12.66], [4.09, 4.11, 14.86], [6.11, 6.15, 14.56], [4.83, 6.3, 16.98], [6.25, 3.43, 16.96], [4.91, 6.58, 29.39], [4.09, 4.13, 29.46], [5.73, 4.95, 27.28], [3.28, 5.77, 27.29], [4.1, 4.13, 25.07], [4.91, 6.58, 25.13], [3.28, 5.77, 22.95], [5.74, 4.94, 22.95], [4.92, 6.58, 20.77], [4.1, 4.13, 20.88], [5.78, 4.98, 18.73], [3.25, 5.8, 18.73], [6.55, 3.31, 29.39], [5.73, 0.85, 29.46], [7.37, 1.67, 27.28], [4.91, 2.49, 27.29], [5.74, 0.85, 25.07], [6.55, 3.31, 25.13], [4.91, 2.49, 22.95], [7.37, 1.67, 22.95], [6.55, 3.31, 20.77], [5.73, 0.84, 20.82], [7.38, 1.66, 18.69], [4.95, 2.46, 18.72], [1.64, 4.95, 29.39], [0.82, 2.49, 29.46], [2.46, 3.31, 27.28], [0.0, 4.13, 27.29], [0.82, 2.49, 25.07], [1.64, 4.95, 25.13], [0.0, 4.13, 22.94], [2.46, 3.31, 22.95], [1.65, 4.94, 20.77], [0.81, 2.49, 20.83], [2.42, 3.28, 18.73], [0.0, 4.13, 18.35], [3.28, 1.67, 29.39], [2.46, 7.4, 29.46], [4.09, 0.03, 27.28], [1.64, 0.85, 27.29], [2.46, 7.4, 25.07], [3.28, 1.67, 25.13], [1.64, 0.86, 22.95], [4.1, 0.03, 22.94], [3.28, 1.68, 20.77], [2.47, 7.41, 20.82], [4.09, 0.03, 18.36], [1.61, 0.84, 18.68], [8.19, 0.03, 29.39], [7.37, 5.77, 29.46], [0.82, 6.59, 27.28], [6.55, 7.4, 27.29], [7.37, 5.77, 25.07], [0.0, 0.03, 25.13], [6.55, 7.4, 22.94], [0.83, 6.59, 22.95], [0.01, 0.03, 20.81], [7.39, 5.76, 20.82], [0.81, 6.6, 18.69], [6.58, 7.42, 18.68]], "relaxed_positions_A": [[0.0, 8.19, 6.54], [2.05, 2.04, 6.72], [0.0, 2.05, 8.58], [2.05, 8.19, 8.58], [8.19, 0.0, 10.63], [2.05, 2.05, 10.65], [8.18, 2.03, 12.68], [2.03, 0.01, 12.68], [8.19, 0.01, 14.83], [2.05, 2.04, 14.57], [0.68, 2.22, 16.89], [2.2, 7.48, 16.9], [0.0, 4.09, 6.54], [2.05, 6.14, 6.72], [0.0, 6.14, 8.58], [2.05, 4.09, 8.58], [8.19, 4.1, 10.63], [2.05, 6.14, 10.65], [0.01, 6.16, 12.68], [2.07, 4.09, 12.67], [0.0, 4.1, 14.68], [2.04, 6.15, 14.57], [7.51, 6.02, 16.9], [1.93, 4.82, 16.97], [4.1, 8.19, 6.54], [6.15, 2.04, 6.72], [4.1, 2.05, 8.58], [6.14, 8.19, 8.58], [4.09, 0.0, 10.63], [6.14, 2.05, 10.65], [4.1, 2.07, 12.67], [6.16, 8.18, 12.69], [4.1, 0.01, 14.69], [6.15, 2.06, 14.57], [3.35, 1.94, 16.98], [5.98, 0.77, 16.91], [4.1, 4.09, 6.54], [6.15, 6.14, 6.72], [4.1, 6.14, 8.58], [6.14, 4.09, 8.58], [4.09, 4.1, 10.63], [6.14, 6.14, 10.65], [4.09, 6.12, 12.67], [6.12, 4.1, 12.67], [4.09, 4.1, 14.81], [6.14, 6.14, 14.57], [4.85, 6.3, 16.98], [6.25, 3.43, 16.95], [4.91, 6.58, 29.46], [4.09, 4.12, 29.53], [5.73, 4.94, 27.35], [3.28, 5.76, 27.35], [4.1, 4.12, 25.14], [4.91, 6.58, 25.2], [3.28, 5.76, 22.99], [5.74, 4.94, 22.99], [4.91, 6.58, 20.8], [4.1, 4.12, 20.87], [5.78, 4.98, 18.77], [3.25, 5.79, 18.75], [6.55, 3.31, 29.46], [5.73, 0.85, 29.53], [7.37, 1.67, 27.35], [4.91, 2.49, 27.35], [5.74, 0.85, 25.14], [6.55, 3.31, 25.2], [4.91, 2.49, 22.99], [7.36, 1.67, 22.99], [6.55, 3.31, 20.81], [5.74, 0.85, 20.82], [7.38, 1.66, 18.73], [4.95, 2.46, 18.75], [1.64, 4.94, 29.46], [0.82, 2.49, 29.53], [2.46, 3.31, 27.35], [0.0, 4.12, 27.35], [0.82, 2.49, 25.14], [1.64, 4.94, 25.2], [0.0, 4.12, 22.98], [2.46, 3.31, 22.99], [1.64, 4.93, 20.81], [0.81, 2.48, 20.83], [2.42, 3.27, 18.77], [-0.0, 4.12, 18.43], [3.28, 1.67, 29.46], [2.46, 7.4, 29.53], [4.09, 0.03, 27.35], [1.64, 0.85, 27.35], [2.46, 7.4, 25.14], [3.28, 1.67, 25.2], [1.64, 0.86, 22.99], [4.1, 0.03, 22.98], [3.28, 1.67, 20.8], [2.46, 7.4, 20.82], [4.1, 0.03, 18.44], [1.61, 0.83, 18.71], [8.19, 0.03, 29.46], [7.37, 5.76, 29.53], [0.82, 6.58, 27.35], [6.55, 7.4, 27.35], [7.37, 5.76, 25.14], [0.0, 0.03, 25.2], [6.55, 7.39, 22.99], [0.83, 6.58, 22.99], [0.0, 0.03, 20.84], [7.38, 5.76, 20.83], [0.81, 6.58, 18.73], [6.58, 7.42, 18.7]], "largest_force_eV_per_A": 0.021}, "run_times": ["structure search with the learned potential PET-MAD and D3 (108 atoms): 200 s on 16 vCPUs (AMD EPYC).", "r²SCAN+rVV10 relaxation of a slab in our DFT code, 5 runs (48 to 108 atoms): 25 to 265 s each on 16 vCPUs (AMD EPYC, Intel Xeon).", "r²SCAN+rVV10 single point of a slab in our DFT code, 5 runs (48 to 108 atoms): 30 to 170 s each on 16 vCPUs (AMD EPYC, Intel Xeon)."]}